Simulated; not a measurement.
{"material": "amorphous Si₀.₉Ge₀.₁O₂ on 4H-SiC", "family": "amorphous insulators on GaN and silicon carbide", "design": {"channel": "4H-SiC", "host": "Si", "guest": "Ge", "share": 0.1, "nitrogen": 0}, "what": "one periodic stack of amorphous Si₀.₉Ge₀.₁O₂ and 4H-SiC(0001), with two interfaces", "formula": "C120Ge4H24O84Si152", "method": "Quenched from the melt with the learned potential PET-MAD, and partly relaxed in r²SCAN with the channel's inner planes held. The barriers use this stack's line-up, HSE06 edges for the channel, and dielectric-dependent PBE0 edges for the vibrating glass. The channel is two mirrored halves, whose backs are capped with hydrogen and face each other across a gap.", "check_against_measurements": {"summary": "Barriers for holes were compared with 18 photoemission values from three groups, mostly of simple oxides on GaN. A change of insulator within one group's values was 0.63 eV off, against 1.03 eV for predicting no change, but among the metal oxides alone it was hardly better than predicting no change. Barriers for electrons failed the same check (1.6 eV off, no better than no change), and oxynitrides, the interface's own dipole and the other properties are unchecked.", "properties": {"barrier for holes": {"bar": "missed, with an error in a change of 0.63 eV, where 0.5 was allowed and predicting no change gives 1.03", "least_change_taken_as_resolved": "0.65 eV"}}, "failed": {"barrier for electrons": "an error in a change of 1.63 eV, against a bar of 0.50 and 1.60 for predicting no change"}}, "known_limit": "Against 12 measured cases on GaN and SiC, ten of this method's conduction edges were within about 0.8 eV, as often high as low. MgO's was about 3 eV too low, and that of an oxide of Al and Ti 1.5 eV too high. So a change in the barrier for electrons between insulators was no better than predicting none.", "caveats": ["By our own rule, a cell is partly crystallised if its cations' strongest Bragg peak is over half a perfect crystal's. Glassy ones have 0.15 to 0.4 of it, and some lie between.", "The hybrid's gaps of these glasses can miss those of real films by about 2 eV either way. Silica's is 9.9 eV against a measured 8.9 (Afanas'ev and Stesmans, 2000), and MgO's barriers on GaN are 2.3 eV for holes and 0.1 for electrons, against a measured 1.2 and 2.8 (Supardan and colleagues, 2019)."], "against_photoemission": "This very pair wasn't compared. In the check's SiO₂ on 4H-SiC, the insulator's conduction edge over the channel's valence edge is 0.13 eV above one group's measured value, and the barrier for holes is 0.88 eV above one group's measured value. This design may miss by another amount.", "quench_ps": 13.8, "partly_crystallised": false, "strongest_bragg_peak_of_the_cations": 0.323, "barriers_ev": {"electrons": 2.539, "holes": 3.57}, "r2scan_gap_at_one_k_point_ev": 1.654, "largest_force_left_ev_angstrom": 0.076, "structure_from_learned_potential": {"lattice_angstrom": [[9.228, 5.328, 0.0], [-9.228, 5.328, 0.0], [0.0, 0.0, 46.268]], "sites_fractional": [["Si", 0.9955, 0.4981, 0.5908], ["Si", 0.1628, 0.8273, 0.5919], ["Si", 0.9899, 0.9884, 0.5943], ["Si", 0.1632, 0.3313, 0.5935], ["Si", 0.3251, 0.6647, 0.5917], ["Si", 0.3256, 0.1611, 0.5901], ["Si", 0.493, 0.4969, 0.5917], ["Si", 0.6535, 0.8331, 0.5945], ["Si", 0.5016, 0.0007, 0.5914], ["Si", 0.6511, 0.3296, 0.5949], ["Si", 0.829, 0.6646, 0.5934], ["Si", 0.833, 0.1684, 0.5919], ["C", 0.1614, 0.6639, 0.5769], ["C", 0.33, 0.9959, 0.579], ["C", 0.156, 0.1601, 0.5798], ["C", 0.328, 0.4986, 0.579], ["C", 0.4924, 0.8301, 0.5781], ["C", 0.4926, 0.3309, 0.5775], ["C", 0.6618, 0.6675, 0.5806], ["C", 0.8265, 0.9956, 0.5802], ["C", 0.6657, 0.1713, 0.5791], ["C", 0.8236, 0.495, 0.5805], ["C", 0.9964, 0.8291, 0.5789], ["C", 0.9993, 0.3331, 0.5784], ["Si", 0.1661, 0.6664, 0.5371], ["Si", 0.3327, 0.9988, 0.5379], ["Si", 0.1639, 0.1653, 0.5383], ["Si", 0.3322, 0.4996, 0.538], ["Si", 0.4989, 0.8325, 0.5378], ["Si", 0.4995, 0.3332, 0.5375], ["Si", 0.666, 0.6674, 0.5387], ["Si", 0.832, 0.9987, 0.5387], ["Si", 0.6668, 0.1685, 0.5382], ["Si", 0.8308, 0.4987, 0.5386], ["Si", 0.9994, 0.8327, 0.5381], ["Si", 0.0003, 0.3334, 0.5378], ["C", 0.1667, 0.5, 0.5244], ["C", 0.3333, 0.8333, 0.5244], ["C", 0.1667, 1.0, 0.5244], ["C", 0.3333, 0.3333, 0.5244], ["C", 0.5, 0.6667, 0.5244], ["C", 0.5, 0.1667, 0.5244], ["C", 0.6667, 0.5, 0.5244], ["C", 0.8333, 0.8333, 0.5244], ["C", 0.6667, 1.0, 0.5244], ["C", 0.8333, 0.3333, 0.5244], ["C", 0.0, 0.6667, 0.5244], ["C", 0.0, 0.1667, 0.5244], ["Si", 0.1667, 0.5, 0.4835], ["Si", 0.3333, 0.8333, 0.4835], ["Si", 0.1667, 1.0, 0.4835], ["Si", 0.3333, 0.3333, 0.4835], ["Si", 0.5, 0.6667, 0.4835], ["Si", 0.5, 0.1667, 0.4835], ["Si", 0.6667, 0.5, 0.4835], ["Si", 0.8333, 0.8333, 0.4835], ["Si", 0.6667, 1.0, 0.4835], ["Si", 0.8333, 0.3333, 0.4835], ["Si", 0.0, 0.6667, 0.4835], ["Si", 0.0, 0.1667, 0.4835], ["C", 0.1667, 0.6667, 0.4698], ["C", 0.3333, 0.0, 0.4698], ["C", 0.1667, 0.1667, 0.4698], ["C", 0.3333, 0.5, 0.4698], ["C", 0.5, 0.8333, 0.4698], ["C", 0.5, 0.3333, 0.4698], ["C", 0.6667, 0.6667, 0.4698], ["C", 0.8333, 0.0, 0.4698], ["C", 0.6667, 0.1667, 0.4698], ["C", 0.8333, 0.5, 0.4698], ["C", 0.0, 0.8333, 0.4698], ["C", 0.0, 0.3333, 0.4698], ["Si", 0.1667, 0.6667, 0.429], ["Si", 0.3333, 0.0, 0.429], ["Si", 0.1667, 0.1667, 0.429], ["Si", 0.3333, 0.5, 0.429], ["Si", 0.5, 0.8333, 0.429], ["Si", 0.5, 0.3333, 0.429], ["Si", 0.6667, 0.6667, 0.429], ["Si", 0.8333, 0.0, 0.429], ["Si", 0.6667, 0.1667, 0.429], ["Si", 0.8333, 0.5, 0.429], ["Si", 0.0, 0.8333, 0.429], ["Si", 0.0, 0.3333, 0.429], ["C", 1.0, 0.5, 0.4155], ["C", 0.1667, 0.8333, 0.4155], ["C", 0.0, 0.0, 0.4155], ["C", 0.1667, 0.3333, 0.4155], ["C", 0.3333, 0.6667, 0.4155], ["C", 0.3333, 0.1667, 0.4155], ["C", 0.5, 0.5, 0.4155], ["C", 0.6667, 0.8333, 0.4155], ["C", 0.5, 1.0, 0.4155], ["C", 0.6667, 0.3333, 0.4155], ["C", 0.8333, 0.6667, 0.4155], ["C", 0.8333, 0.1667, 0.4155], ["Si", 1.0, 0.5, 0.3746], ["Si", 0.1667, 0.8333, 0.3746], ["Si", 0.0, 0.0, 0.3746], ["Si", 0.1667, 0.3333, 0.3746], ["Si", 0.3333, 0.6667, 0.3746], ["Si", 0.3333, 0.1667, 0.3746], ["Si", 0.5, 0.5, 0.3746], ["Si", 0.6667, 0.8333, 0.3746], ["Si", 0.5, 1.0, 0.3746], ["Si", 0.6667, 0.3333, 0.3746], ["Si", 0.8333, 0.6667, 0.3746], ["Si", 0.8333, 0.1667, 0.3746], ["C", 0.1667, 0.6667, 0.361], ["C", 0.3333, 0.0, 0.361], ["C", 0.1667, 0.1667, 0.361], ["C", 0.3333, 0.5, 0.361], ["C", 0.5, 0.8333, 0.361], ["C", 0.5, 0.3333, 0.361], ["C", 0.6667, 0.6667, 0.361], ["C", 0.8333, 0.0, 0.361], ["C", 0.6667, 0.1667, 0.361], ["C", 0.8333, 0.5, 0.361], ["C", 0.0, 0.8333, 0.361], ["C", 0.0, 0.3333, 0.361], ["H", 0.1667, 0.6667, 0.3379], ["H", 0.3333, 0.0, 0.3379], ["H", 0.1667, 0.1667, 0.3379], ["H", 0.3333, 0.5, 0.3379], ["H", 0.5, 0.8333, 0.3379], ["H", 0.5, 0.3333, 0.3379], ["H", 0.6667, 0.6667, 0.3379], ["H", 0.8333, 0.0, 0.3379], ["H", 0.6667, 0.1667, 0.3379], ["H", 0.8333, 0.5, 0.3379], ["H", 0.0, 0.8333, 0.3379], ["H", 0.0, 0.3333, 0.3379], ["Si", 0.0054, 0.5074, 0.0026], ["Si", 0.1684, 0.8357, 0.0007], ["Si", 0.0062, 0.014, 0.9966], ["Si", 0.1747, 0.3453, 0.0014], ["Si", 0.3361, 0.6735, 0.0013], ["Si", 0.3362, 0.1727, 0.0074], ["Si", 0.507, 0.5081, 0.9998], ["Si", 0.6758, 0.8446, 0.9972], ["Si", 0.5053, 0.0108, 0.9972], ["Si", 0.6745, 0.3403, 0.0], ["Si", 0.8363, 0.6713, 0.9999], ["Si", 0.8474, 0.1756, 0.998], ["C", 0.1714, 0.6739, 0.0161], ["C", 0.3369, 0.0048, 0.013], ["C", 0.1702, 0.1735, 0.0141], ["C", 0.3423, 0.5089, 0.0138], ["C", 0.5063, 0.8431, 0.0114], ["C", 0.505, 0.3388, 0.0138], ["C", 0.671, 0.6752, 0.0131], ["C", 0.8395, 0.0065, 0.0127], ["C", 0.674, 0.1724, 0.0115], ["C", 0.8365, 0.5054, 0.0146], ["C", 0.0032, 0.8423, 0.0114], ["C", 0.006, 0.3402, 0.0146], ["Si", 0.1671, 0.6675, 0.0555], ["Si", 0.3341, 0.9999, 0.0549], ["Si", 0.1661, 0.1671, 0.0552], ["Si", 0.335, 0.5019, 0.0546], ["Si", 0.502, 0.8357, 0.0534], ["Si", 0.5013, 0.3348, 0.0552], ["Si", 0.6674, 0.6691, 0.054], ["Si", 0.8342, 0.0006, 0.0535], ["Si", 0.6686, 0.1672, 0.0534], ["Si", 0.8338, 0.5008, 0.0548], ["Si", 0.9996, 0.8348, 0.0535], ["Si", 0.0004, 0.334, 0.0547], ["C", 0.1667, 0.5, 0.0679], ["C", 0.3333, 0.8333, 0.0679], ["C", 0.1667, 1.0, 0.0679], ["C", 0.3333, 0.3333, 0.0679], ["C", 0.5, 0.6667, 0.0679], ["C", 0.5, 0.1667, 0.0679], ["C", 0.6667, 0.5, 0.0679], ["C", 0.8333, 0.8333, 0.0679], ["C", 0.6667, 1.0, 0.0679], ["C", 0.8333, 0.3333, 0.0679], ["C", 0.0, 0.6667, 0.0679], ["C", 0.0, 0.1667, 0.0679], ["Si", 0.1667, 0.5, 0.1088], ["Si", 0.3333, 0.8333, 0.1088], ["Si", 0.1667, 1.0, 0.1088], ["Si", 0.3333, 0.3333, 0.1088], ["Si", 0.5, 0.6667, 0.1088], ["Si", 0.5, 0.1667, 0.1088], ["Si", 0.6667, 0.5, 0.1088], ["Si", 0.8333, 0.8333, 0.1088], ["Si", 0.6667, 1.0, 0.1088], ["Si", 0.8333, 0.3333, 0.1088], ["Si", 0.0, 0.6667, 0.1088], ["Si", 0.0, 0.1667, 0.1088], ["C", 0.1667, 0.6667, 0.1225], ["C", 0.3333, 0.0, 0.1225], ["C", 0.1667, 0.1667, 0.1225], ["C", 0.3333, 0.5, 0.1225], ["C", 0.5, 0.8333, 0.1225], ["C", 0.5, 0.3333, 0.1225], ["C", 0.6667, 0.6667, 0.1225], ["C", 0.8333, 0.0, 0.1225], ["C", 0.6667, 0.1667, 0.1225], ["C", 0.8333, 0.5, 0.1225], ["C", 0.0, 0.8333, 0.1225], ["C", 0.0, 0.3333, 0.1225], ["Si", 0.1667, 0.6667, 0.1633], ["Si", 0.3333, 0.0, 0.1633], ["Si", 0.1667, 0.1667, 0.1633], ["Si", 0.3333, 0.5, 0.1633], ["Si", 0.5, 0.8333, 0.1633], ["Si", 0.5, 0.3333, 0.1633], ["Si", 0.6667, 0.6667, 0.1633], ["Si", 0.8333, 0.0, 0.1633], ["Si", 0.6667, 0.1667, 0.1633], ["Si", 0.8333, 0.5, 0.1633], ["Si", 0.0, 0.8333, 0.1633], ["Si", 0.0, 0.3333, 0.1633], ["C", 1.0, 0.5, 0.1767], ["C", 0.1667, 0.8333, 0.1767], ["C", 0.0, 0.0, 0.1767], ["C", 0.1667, 0.3333, 0.1767], ["C", 0.3333, 0.6667, 0.1767], ["C", 0.3333, 0.1667, 0.1767], ["C", 0.5, 0.5, 0.1767], ["C", 0.6667, 0.8333, 0.1767], ["C", 0.5, 1.0, 0.1767], ["C", 0.6667, 0.3333, 0.1767], ["C", 0.8333, 0.6667, 0.1767], ["C", 0.8333, 0.1667, 0.1767], ["Si", 1.0, 0.5, 0.2177], ["Si", 0.1667, 0.8333, 0.2177], ["Si", 0.0, 0.0, 0.2177], ["Si", 0.1667, 0.3333, 0.2177], ["Si", 0.3333, 0.6667, 0.2177], ["Si", 0.3333, 0.1667, 0.2177], ["Si", 0.5, 0.5, 0.2177], ["Si", 0.6667, 0.8333, 0.2177], ["Si", 0.5, 1.0, 0.2177], ["Si", 0.6667, 0.3333, 0.2177], ["Si", 0.8333, 0.6667, 0.2177], ["Si", 0.8333, 0.1667, 0.2177], ["C", 0.1667, 0.6667, 0.2313], ["C", 0.3333, 0.0, 0.2313], ["C", 0.1667, 0.1667, 0.2313], ["C", 0.3333, 0.5, 0.2313], ["C", 0.5, 0.8333, 0.2313], ["C", 0.5, 0.3333, 0.2313], ["C", 0.6667, 0.6667, 0.2313], ["C", 0.8333, 0.0, 0.2313], ["C", 0.6667, 0.1667, 0.2313], ["C", 0.8333, 0.5, 0.2313], ["C", 0.0, 0.8333, 0.2313], ["C", 0.0, 0.3333, 0.2313], ["H", 0.1667, 0.6667, 0.2544], ["H", 0.3333, 0.0, 0.2544], ["H", 0.1667, 0.1667, 0.2544], ["H", 0.3333, 0.5, 0.2544], ["H", 0.5, 0.8333, 0.2544], ["H", 0.5, 0.3333, 0.2544], ["H", 0.6667, 0.6667, 0.2544], ["H", 0.8333, 0.0, 0.2544], ["H", 0.6667, 0.1667, 0.2544], ["H", 0.8333, 0.5, 0.2544], ["H", 0.0, 0.8333, 0.2544], ["H", 0.0, 0.3333, 0.2544], ["O", 0.8562, 0.1814, 0.6264], ["O", 0.6242, 0.543, 0.7552], ["O", 0.8633, 0.546, 0.7679], ["Si", 0.1543, 0.6567, 0.6402], ["O", 0.6864, 0.6094, 0.8649], ["O", 0.0481, 0.4979, 0.8384], ["O", 0.6885, 0.81, 0.7254], ["Si", 0.4848, 0.0004, 0.9275], ["O", 0.0063, 0.7938, 0.6749], ["Si", 0.8696, 0.1744, 0.6608], ["O", 0.0045, 0.1486, 0.6706], ["O", 0.8164, 0.6474, 0.9649], ["Si", 0.6628, 0.8682, 0.9267], ["Si", 0.6384, 0.7381, 0.6938], ["O", 0.3117, 0.6699, 0.9666], ["O", 0.6239, 0.0181, 0.7621], ["O", 0.5076, 0.8616, 0.9251], ["Si", 0.6753, 0.5037, 0.9513], ["O", 0.1812, 0.4186, 0.6902], ["Si", 0.7909, 0.6055, 0.8399], ["O", 0.3297, 0.1683, 0.6252], ["O", 0.126, 0.618, 0.6743], ["O", 0.435, 0.47, 0.897], ["Ge", 0.0497, 0.2254, 0.9434], ["O", 0.3218, 0.7533, 0.8478], ["Si", 0.0683, 0.9197, 0.8394], ["O", 0.1743, 0.8179, 0.9658], ["O", 0.6899, 0.8579, 0.9618], ["O", 0.6258, 0.8386, 0.6295], ["O", 0.1572, 0.6495, 0.9207], ["O", 0.1027, 0.7687, 0.7293], ["Si", 0.1671, 0.6693, 0.9543], ["O", 0.8162, 0.6079, 0.7136], ["Si", 0.2455, 0.3432, 0.8283], ["O", 0.3253, 0.292, 0.8048], ["O", 0.1591, 0.8031, 0.6274], ["O", 0.6141, 0.13, 0.9084], ["O", 0.4972, 0.1543, 0.7736], ["O", 0.7091, 0.0489, 0.6703], ["O", 0.7864, 0.4509, 0.8428], ["O", 0.3219, 0.8687, 0.7705], ["O", 0.5349, 0.0133, 0.6253], ["O", 0.3535, 0.301, 0.67], ["O", 0.6725, 0.3607, 0.9651], ["O", 0.2501, 0.2863, 0.86], ["Si", 0.7115, 0.093, 0.8859], ["Si", 0.7668, 0.6244, 0.7755], ["Si", 0.9742, 0.1037, 0.8106], ["O", 0.9098, 0.3306, 0.6743], ["O", 0.9653, 0.9921, 0.8354], ["O", 0.6522, 0.7298, 0.9111], ["Si", 0.22, 0.577, 0.8482], ["O", 0.8697, 0.3004, 0.7653], ["Ge", 0.1843, 0.2952, 0.6651], ["O", 0.0271, 0.0524, 0.9623], ["O", 0.0149, 0.5163, 0.6258], ["O", 0.0739, 0.2683, 0.8211], ["O", 0.5041, 0.966, 0.813], ["O", 0.3789, 0.203, 0.8942], ["O", 0.3033, 0.6654, 0.6274], ["O", 0.7206, 0.6024, 0.8088], ["Si", 0.4833, 0.9964, 0.7802], ["Si", 0.3111, 0.0371, 0.8843], ["O", 0.1713, 0.339, 0.6288], ["O", 0.0551, 0.0869, 0.7822], ["Si", 0.8974, 0.4102, 0.8579], ["O", 0.018, 0.3479, 0.9224], ["O", 0.9746, 0.9531, 0.6298], ["O", 0.5302, 0.5025, 0.9649], ["O", 0.9663, 0.9036, 0.7205], ["Ge", 0.4248, 0.8828, 0.7027], ["O", 0.3273, 0.7355, 0.7251], ["Si", 0.7971, 0.1238, 0.7678], ["O", 0.4787, 0.4733, 0.627], ["Si", 0.9552, 0.4717, 0.7558], ["O", 0.6033, 0.9592, 0.8643], ["O", 0.8775, 0.1853, 0.9638], ["O", 0.5603, 0.3259, 0.7232], ["O", 0.0216, 0.5311, 0.9679], ["O", 0.4076, 0.0286, 0.8585], ["O", 0.8208, 0.2344, 0.866], ["Si", 0.4515, 0.1725, 0.74], ["O", 0.9868, 0.4709, 0.7213], ["O", 0.4939, 0.0328, 0.9626], ["O", 0.8355, 0.6726, 0.6288], ["O", 0.173, 0.2285, 0.9162], ["O", 0.4145, 0.9195, 0.6674], ["Si", 0.0509, 0.4584, 0.6904], ["O", 0.3052, 0.5161, 0.8286], ["Si", 0.6403, 0.5046, 0.722], ["Si", 0.3033, 0.3025, 0.8932], ["O", 0.6771, 0.5026, 0.9171], ["O", 0.1218, 0.5889, 0.7667], ["O", 0.4445, 0.0403, 0.7206], ["O", 0.5283, 0.7949, 0.683], ["O", 0.9565, 0.7445, 0.8402], ["Si", 0.8443, 0.8988, 0.7415], ["O", 0.3301, 0.9601, 0.9135], ["O", 0.8215, 0.0854, 0.8006], ["O", 0.1926, 0.9831, 0.8131], ["O", 0.7773, 0.0165, 0.9085], ["O", 0.9429, 0.4903, 0.8888], ["Si", 0.901, 0.8095, 0.6511], ["O", 0.8684, 0.0606, 0.7455], ["O", 0.2047, 0.5166, 0.881], ["O", 0.1867, 0.3515, 0.9671], ["O", 0.2902, 0.1452, 0.7495], ["O", 0.1478, 0.9617, 0.8709], ["O", 0.84, 0.7988, 0.7691], ["Ge", 0.2331, 0.124, 0.7863], ["Si", 0.5656, 0.9259, 0.6515], ["Si", 0.2141, 0.7398, 0.7487], ["O", 0.5644, 0.5629, 0.6991], ["Si", 0.0806, 0.4939, 0.9044], ["O", 0.7705, 0.7968, 0.6712], ["Si", 0.9728, 0.7627, 0.7094], ["Si", 0.4573, 0.92, 0.846], ["O", 0.6071, 0.3257, 0.6306], ["Si", 0.6085, 0.5767, 0.8961], ["Si", 0.4508, 0.3188, 0.6402]]}, "structure_after_r2scan": {"lattice_angstrom": [[9.228, 5.328, 0.0], [-9.228, 5.328, 0.0], [0.0, 0.0, 46.268]], "sites_fractional": [["Si", 0.9953, 0.4963, 0.5907], ["Si", 0.1624, 0.8254, 0.5918], ["Si", 0.9896, 0.9862, 0.5941], ["Si", 0.1632, 0.3297, 0.5933], ["Si", 0.3247, 0.6627, 0.5915], ["Si", 0.3254, 0.1597, 0.5899], ["Si", 0.4931, 0.4953, 0.5916], ["Si", 0.6531, 0.831, 0.5942], ["Si", 0.501, 0.9994, 0.5913], ["Si", 0.6517, 0.3278, 0.5945], ["Si", 0.8288, 0.6628, 0.5931], ["Si", 0.8329, 0.1665, 0.5918], ["C", 0.161, 0.6621, 0.5768], ["C", 0.3296, 0.9945, 0.5789], ["C", 0.1559, 0.1584, 0.5798], ["C", 0.3284, 0.4973, 0.579], ["C", 0.492, 0.8288, 0.5781], ["C", 0.4927, 0.3294, 0.5773], ["C", 0.6617, 0.6659, 0.5806], ["C", 0.8264, 0.9941, 0.5802], ["C", 0.6657, 0.1694, 0.5791], ["C", 0.8238, 0.4936, 0.5804], ["C", 0.9963, 0.8275, 0.5788], ["C", 0.9988, 0.3314, 0.5784], ["Si", 0.166, 0.6661, 0.5371], ["Si", 0.3326, 0.9984, 0.5379], ["Si", 0.1637, 0.1648, 0.5384], ["Si", 0.3323, 0.4995, 0.538], ["Si", 0.4986, 0.8322, 0.5378], ["Si", 0.4994, 0.3328, 0.5375], ["Si", 0.6658, 0.667, 0.5387], ["Si", 0.832, 0.9983, 0.5387], ["Si", 0.6669, 0.1683, 0.5382], ["Si", 0.8309, 0.4982, 0.5386], ["Si", 0.9995, 0.8323, 0.5381], ["Si", 0.0004, 0.3332, 0.5378], ["C", 0.1667, 0.5, 0.5244], ["C", 0.3333, 0.8333, 0.5244], ["C", 0.1667, 1.0, 0.5244], ["C", 0.3333, 0.3333, 0.5244], ["C", 0.5, 0.6667, 0.5244], ["C", 0.5, 0.1667, 0.5244], ["C", 0.6667, 0.5, 0.5244], ["C", 0.8333, 0.8333, 0.5244], ["C", 0.6667, 1.0, 0.5244], ["C", 0.8333, 0.3333, 0.5244], ["C", 0.0, 0.6667, 0.5244], ["C", 0.0, 0.1667, 0.5244], ["Si", 0.1667, 0.5, 0.4835], ["Si", 0.3333, 0.8333, 0.4835], ["Si", 0.1667, 1.0, 0.4835], ["Si", 0.3333, 0.3333, 0.4835], ["Si", 0.5, 0.6667, 0.4835], ["Si", 0.5, 0.1667, 0.4835], ["Si", 0.6667, 0.5, 0.4835], ["Si", 0.8333, 0.8333, 0.4835], ["Si", 0.6667, 1.0, 0.4835], ["Si", 0.8333, 0.3333, 0.4835], ["Si", 0.0, 0.6667, 0.4835], ["Si", 0.0, 0.1667, 0.4835], ["C", 0.1667, 0.6667, 0.4698], ["C", 0.3333, 0.0, 0.4698], ["C", 0.1667, 0.1667, 0.4698], ["C", 0.3333, 0.5, 0.4698], ["C", 0.5, 0.8333, 0.4698], ["C", 0.5, 0.3333, 0.4698], ["C", 0.6667, 0.6667, 0.4698], ["C", 0.8333, 0.0, 0.4698], ["C", 0.6667, 0.1667, 0.4698], ["C", 0.8333, 0.5, 0.4698], ["C", 0.0, 0.8333, 0.4698], ["C", 0.0, 0.3333, 0.4698], ["Si", 0.1667, 0.6667, 0.429], ["Si", 0.3333, 0.0, 0.429], ["Si", 0.1667, 0.1667, 0.429], ["Si", 0.3333, 0.5, 0.429], ["Si", 0.5, 0.8333, 0.429], ["Si", 0.5, 0.3333, 0.429], ["Si", 0.6667, 0.6667, 0.429], ["Si", 0.8333, 0.0, 0.429], ["Si", 0.6667, 0.1667, 0.429], ["Si", 0.8333, 0.5, 0.429], ["Si", 0.0, 0.8333, 0.429], ["Si", 0.0, 0.3333, 0.429], ["C", 1.0, 0.5, 0.4155], ["C", 0.1667, 0.8333, 0.4155], ["C", 0.0, 0.0, 0.4155], ["C", 0.1667, 0.3333, 0.4155], ["C", 0.3333, 0.6667, 0.4155], ["C", 0.3333, 0.1667, 0.4155], ["C", 0.5, 0.5, 0.4155], ["C", 0.6667, 0.8333, 0.4155], ["C", 0.5, 1.0, 0.4155], ["C", 0.6667, 0.3333, 0.4155], ["C", 0.8333, 0.6667, 0.4155], ["C", 0.8333, 0.1667, 0.4155], ["Si", 1.0, 0.5, 0.3746], ["Si", 0.1667, 0.8333, 0.3746], ["Si", 0.0, 0.0, 0.3746], ["Si", 0.1667, 0.3333, 0.3746], ["Si", 0.3333, 0.6667, 0.3746], ["Si", 0.3333, 0.1667, 0.3746], ["Si", 0.5, 0.5, 0.3746], ["Si", 0.6667, 0.8333, 0.3746], ["Si", 0.5, 1.0, 0.3746], ["Si", 0.6667, 0.3333, 0.3746], ["Si", 0.8333, 0.6667, 0.3746], ["Si", 0.8333, 0.1667, 0.3746], ["C", 0.1667, 0.6667, 0.361], ["C", 0.3333, 0.0, 0.361], ["C", 0.1667, 0.1667, 0.361], ["C", 0.3333, 0.5, 0.361], ["C", 0.5, 0.8333, 0.361], ["C", 0.5, 0.3333, 0.361], ["C", 0.6667, 0.6667, 0.361], ["C", 0.8333, 0.0, 0.361], ["C", 0.6667, 0.1667, 0.361], ["C", 0.8333, 0.5, 0.361], ["C", 0.0, 0.8333, 0.361], ["C", 0.0, 0.3333, 0.361], ["H", 0.1667, 0.6667, 0.3379], ["H", 0.3333, 0.0, 0.3379], ["H", 0.1667, 0.1667, 0.3379], ["H", 0.3333, 0.5, 0.3379], ["H", 0.5, 0.8333, 0.3379], ["H", 0.5, 0.3333, 0.3379], ["H", 0.6667, 0.6667, 0.3379], ["H", 0.8333, 0.0, 0.3379], ["H", 0.6667, 0.1667, 0.3379], ["H", 0.8333, 0.5, 0.3379], ["H", 0.0, 0.8333, 0.3379], ["H", 0.0, 0.3333, 0.3379], ["Si", 0.0043, 0.5039, 0.0024], ["Si", 0.1674, 0.8325, 0.0003], ["Si", 0.0057, 0.0102, 0.9969], ["Si", 0.1744, 0.3426, 0.0013], ["Si", 0.3355, 0.6707, 0.0011], ["Si", 0.3358, 0.1705, 0.0072], ["Si", 0.5065, 0.505, 0.9997], ["Si", 0.6755, 0.8403, 0.9972], ["Si", 0.5055, 0.0071, 0.9972], ["Si", 0.6737, 0.3365, 0.0003], ["Si", 0.8355, 0.6679, 0.9998], ["Si", 0.8468, 0.1722, 0.9978], ["C", 0.1707, 0.6711, 0.0159], ["C", 0.3365, 0.0022, 0.0125], ["C", 0.17, 0.1712, 0.0142], ["C", 0.3419, 0.5067, 0.0136], ["C", 0.5061, 0.8399, 0.0113], ["C", 0.5045, 0.3362, 0.0139], ["C", 0.6708, 0.6724, 0.013], ["C", 0.8385, 0.0033, 0.0127], ["C", 0.6734, 0.1693, 0.0115], ["C", 0.8364, 0.5028, 0.0146], ["C", 0.0028, 0.8391, 0.0113], ["C", 0.0054, 0.3377, 0.0145], ["Si", 0.1668, 0.667, 0.0553], ["Si", 0.3338, 0.9994, 0.0548], ["Si", 0.166, 0.1667, 0.0551], ["Si", 0.3351, 0.5016, 0.0544], ["Si", 0.5021, 0.835, 0.0533], ["Si", 0.5009, 0.3342, 0.0552], ["Si", 0.6672, 0.6684, 0.0539], ["Si", 0.8339, 0.9998, 0.0535], ["Si", 0.6687, 0.1666, 0.0534], ["Si", 0.8339, 0.5002, 0.0547], ["Si", 0.9994, 0.834, 0.0535], ["Si", 0.0003, 0.3337, 0.0546], ["C", 0.1667, 0.5, 0.0679], ["C", 0.3333, 0.8333, 0.0679], ["C", 0.1667, 1.0, 0.0679], ["C", 0.3333, 0.3333, 0.0679], ["C", 0.5, 0.6667, 0.0679], ["C", 0.5, 0.1667, 0.0679], ["C", 0.6667, 0.5, 0.0679], ["C", 0.8333, 0.8333, 0.0679], ["C", 0.6667, 1.0, 0.0679], ["C", 0.8333, 0.3333, 0.0679], ["C", 0.0, 0.6667, 0.0679], ["C", 0.0, 0.1667, 0.0679], ["Si", 0.1667, 0.5, 0.1088], ["Si", 0.3333, 0.8333, 0.1088], ["Si", 0.1667, 1.0, 0.1088], ["Si", 0.3333, 0.3333, 0.1088], ["Si", 0.5, 0.6667, 0.1088], ["Si", 0.5, 0.1667, 0.1088], ["Si", 0.6667, 0.5, 0.1088], ["Si", 0.8333, 0.8333, 0.1088], ["Si", 0.6667, 1.0, 0.1088], ["Si", 0.8333, 0.3333, 0.1088], ["Si", 0.0, 0.6667, 0.1088], ["Si", 0.0, 0.1667, 0.1088], ["C", 0.1667, 0.6667, 0.1225], ["C", 0.3333, 0.0, 0.1225], ["C", 0.1667, 0.1667, 0.1225], ["C", 0.3333, 0.5, 0.1225], ["C", 0.5, 0.8333, 0.1225], ["C", 0.5, 0.3333, 0.1225], ["C", 0.6667, 0.6667, 0.1225], ["C", 0.8333, 0.0, 0.1225], ["C", 0.6667, 0.1667, 0.1225], ["C", 0.8333, 0.5, 0.1225], ["C", 0.0, 0.8333, 0.1225], ["C", 0.0, 0.3333, 0.1225], ["Si", 0.1667, 0.6667, 0.1633], ["Si", 0.3333, 0.0, 0.1633], ["Si", 0.1667, 0.1667, 0.1633], ["Si", 0.3333, 0.5, 0.1633], ["Si", 0.5, 0.8333, 0.1633], ["Si", 0.5, 0.3333, 0.1633], ["Si", 0.6667, 0.6667, 0.1633], ["Si", 0.8333, 0.0, 0.1633], ["Si", 0.6667, 0.1667, 0.1633], ["Si", 0.8333, 0.5, 0.1633], ["Si", 0.0, 0.8333, 0.1633], ["Si", 0.0, 0.3333, 0.1633], ["C", 1.0, 0.5, 0.1767], ["C", 0.1667, 0.8333, 0.1767], ["C", 0.0, 0.0, 0.1767], ["C", 0.1667, 0.3333, 0.1767], ["C", 0.3333, 0.6667, 0.1767], ["C", 0.3333, 0.1667, 0.1767], ["C", 0.5, 0.5, 0.1767], ["C", 0.6667, 0.8333, 0.1767], ["C", 0.5, 1.0, 0.1767], ["C", 0.6667, 0.3333, 0.1767], ["C", 0.8333, 0.6667, 0.1767], ["C", 0.8333, 0.1667, 0.1767], ["Si", 1.0, 0.5, 0.2177], ["Si", 0.1667, 0.8333, 0.2177], ["Si", 0.0, 0.0, 0.2177], ["Si", 0.1667, 0.3333, 0.2177], ["Si", 0.3333, 0.6667, 0.2177], ["Si", 0.3333, 0.1667, 0.2177], ["Si", 0.5, 0.5, 0.2177], ["Si", 0.6667, 0.8333, 0.2177], ["Si", 0.5, 1.0, 0.2177], ["Si", 0.6667, 0.3333, 0.2177], ["Si", 0.8333, 0.6667, 0.2177], ["Si", 0.8333, 0.1667, 0.2177], ["C", 0.1667, 0.6667, 0.2313], ["C", 0.3333, 0.0, 0.2313], ["C", 0.1667, 0.1667, 0.2313], ["C", 0.3333, 0.5, 0.2313], ["C", 0.5, 0.8333, 0.2313], ["C", 0.5, 0.3333, 0.2313], ["C", 0.6667, 0.6667, 0.2313], ["C", 0.8333, 0.0, 0.2313], ["C", 0.6667, 0.1667, 0.2313], ["C", 0.8333, 0.5, 0.2313], ["C", 0.0, 0.8333, 0.2313], ["C", 0.0, 0.3333, 0.2313], ["H", 0.1667, 0.6667, 0.2544], ["H", 0.3333, 0.0, 0.2544], ["H", 0.1667, 0.1667, 0.2544], ["H", 0.3333, 0.5, 0.2544], ["H", 0.5, 0.8333, 0.2544], ["H", 0.5, 0.3333, 0.2544], ["H", 0.6667, 0.6667, 0.2544], ["H", 0.8333, 0.0, 0.2544], ["H", 0.6667, 0.1667, 0.2544], ["H", 0.8333, 0.5, 0.2544], ["H", 0.0, 0.8333, 0.2544], ["H", 0.0, 0.3333, 0.2544], ["O", 0.8555, 0.1786, 0.6262], ["O", 0.629, 0.5319, 0.7549], ["O", 0.8654, 0.5312, 0.768], ["Si", 0.1542, 0.6534, 0.6403], ["O", 0.6867, 0.5924, 0.8648], ["O", 0.0523, 0.4819, 0.8383], ["O", 0.6937, 0.7974, 0.7263], ["Si", 0.4885, 0.989, 0.9276], ["O", 0.0059, 0.7857, 0.6746], ["Si", 0.87, 0.1701, 0.6605], ["O", 0.0051, 0.1441, 0.6698], ["O", 0.8154, 0.6422, 0.9648], ["Si", 0.6644, 0.8552, 0.9268], ["Si", 0.6426, 0.7298, 0.6945], ["O", 0.3098, 0.666, 0.9664], ["O", 0.6279, 0.0028, 0.7619], ["O", 0.5099, 0.8495, 0.9247], ["Si", 0.6752, 0.4973, 0.9516], ["O", 0.1827, 0.4135, 0.6897], ["Si", 0.7919, 0.5886, 0.8399], ["O", 0.3304, 0.1679, 0.625], ["O", 0.125, 0.6119, 0.6743], ["O", 0.4365, 0.4549, 0.8965], ["Ge", 0.051, 0.2168, 0.9438], ["O", 0.326, 0.7386, 0.8469], ["Si", 0.0692, 0.9022, 0.8394], ["O", 0.1703, 0.8115, 0.9653], ["O", 0.6914, 0.8482, 0.9617], ["O", 0.6232, 0.8341, 0.6293], ["O", 0.1567, 0.6402, 0.9204], ["O", 0.105, 0.7556, 0.7289], ["Si", 0.1648, 0.6635, 0.954], ["O", 0.8203, 0.5949, 0.7132], ["Si", 0.2464, 0.326, 0.8288], ["O", 0.3262, 0.2731, 0.8056], ["O", 0.1584, 0.7993, 0.6272], ["O", 0.617, 0.1165, 0.9079], ["O", 0.5076, 0.1435, 0.7731], ["O", 0.7087, 0.0451, 0.6699], ["O", 0.7896, 0.4349, 0.8423], ["O", 0.3263, 0.8587, 0.7696], ["O", 0.5339, 0.0119, 0.6252], ["O", 0.3548, 0.2981, 0.6698], ["O", 0.6714, 0.3544, 0.9653], ["O", 0.2463, 0.2681, 0.8607], ["Si", 0.7144, 0.0787, 0.8857], ["Si", 0.7698, 0.6101, 0.7757], ["Si", 0.976, 0.0874, 0.8107], ["O", 0.9103, 0.3261, 0.674], ["O", 0.9672, 0.9757, 0.8354], ["O", 0.6514, 0.7163, 0.9108], ["Si", 0.2242, 0.5627, 0.8483], ["O", 0.874, 0.2864, 0.7652], ["Ge", 0.1854, 0.2911, 0.6645], ["O", 0.0279, 0.047, 0.9625], ["O", 0.015, 0.5138, 0.6256], ["O", 0.076, 0.2524, 0.8209], ["O", 0.5064, 0.952, 0.8127], ["O", 0.3788, 0.1873, 0.8939], ["O", 0.3023, 0.6619, 0.6271], ["O", 0.7214, 0.5862, 0.8089], ["Si", 0.4881, 0.9835, 0.7799], ["Si", 0.3126, 0.0213, 0.8843], ["O", 0.172, 0.3375, 0.6286], ["O", 0.0568, 0.0709, 0.7822], ["Si", 0.901, 0.3953, 0.8576], ["O", 0.02, 0.3365, 0.9218], ["O", 0.9731, 0.9481, 0.6296], ["O", 0.5303, 0.4975, 0.9647], ["O", 0.97, 0.8912, 0.7208], ["Ge", 0.4295, 0.8693, 0.7027], ["O", 0.3271, 0.721, 0.7247], ["Si", 0.8006, 0.1097, 0.7678], ["O", 0.4797, 0.4706, 0.6268], ["Si", 0.9587, 0.4584, 0.756], ["O", 0.6069, 0.9457, 0.8638], ["O", 0.8777, 0.1788, 0.9637], ["O", 0.5618, 0.3138, 0.723], ["O", 0.0198, 0.5254, 0.9676], ["O", 0.4091, 0.0132, 0.8584], ["O", 0.8246, 0.2196, 0.8657], ["Si", 0.4565, 0.1598, 0.7401], ["O", 0.9898, 0.459, 0.7216], ["O", 0.497, 0.0239, 0.9622], ["O", 0.8348, 0.6687, 0.6285], ["O", 0.1752, 0.2166, 0.9169], ["O", 0.412, 0.9028, 0.6672], ["Si", 0.0522, 0.4522, 0.6902], ["O", 0.3085, 0.4992, 0.8292], ["Si", 0.6442, 0.4933, 0.7217], ["Si", 0.3036, 0.2872, 0.8936], ["O", 0.6787, 0.4914, 0.9174], ["O", 0.125, 0.5772, 0.7668], ["O", 0.4502, 0.0295, 0.7199], ["O", 0.5342, 0.7894, 0.6847], ["O", 0.9571, 0.7273, 0.84], ["Si", 0.8495, 0.886, 0.7422], ["O", 0.3332, 0.9467, 0.9135], ["O", 0.8238, 0.0692, 0.8005], ["O", 0.1914, 0.9634, 0.8128], ["O", 0.78, 0.0021, 0.9082], ["O", 0.9462, 0.4784, 0.8882], ["Si", 0.9018, 0.8045, 0.6509], ["O", 0.8733, 0.0479, 0.7455], ["O", 0.2092, 0.5071, 0.8815], ["O", 0.1867, 0.3469, 0.9669], ["O", 0.2949, 0.1296, 0.7504], ["O", 0.1494, 0.944, 0.8709], ["O", 0.8457, 0.7848, 0.7695], ["Ge", 0.2337, 0.1068, 0.7868], ["Si", 0.5664, 0.9242, 0.6507], ["Si", 0.2163, 0.7273, 0.7485], ["O", 0.5701, 0.5538, 0.6988], ["Si", 0.0835, 0.4841, 0.9045], ["O", 0.7715, 0.7919, 0.6712], ["Si", 0.9757, 0.7508, 0.7091], ["Si", 0.4601, 0.9058, 0.8457], ["O", 0.6075, 0.3228, 0.6302], ["Si", 0.6096, 0.5628, 0.8961], ["Si", 0.4526, 0.3168, 0.6402]]}, "definitions": "The barrier for holes is the channel's valence edge less the insulator's, and that for electrons is the insulator's conduction edge less the channel's. By our own rule, the glass's valence edge passes over one filled level for every 20 anions, which in oxides usually puts it 0.2 to 0.7 eV under the highest, and with nitrogen can put it further. Its conduction edge passes over up to as many empty levels that are spread over fewer than ten atoms.", "run_times": ["r²SCAN and HSE06 on the channel's crystal (8 atoms): 8 s on 16 vCPUs (Intel Xeon).", "melt, quench and vibrations of the glass with PET-MAD, 6 runs (117 atoms): 914 to 1,904 s each on 4 vCPUs (AMD EPYC, Intel Xeon).", "r²SCAN relaxation of the glass in the DFT code, 6 runs (117 atoms): 102 to 720 s each on 16 vCPUs (AMD EPYC, Intel Xeon).", "levels of the glass in the DFT code, once with HSE06 and twice with dielectric-dependent PBE0, 6 runs (117 atoms): 226 to 558 s each on 16 vCPUs (AMD EPYC, Intel Xeon).", "melt and quench of the insulator on the channel with PET-MAD, 10 runs (288 atoms): 1,011 to 1,777 s each on 16 vCPUs (AMD EPYC).", "r²SCAN relaxation of the stack in the DFT code, 10 runs (384 atoms): 192 to 573 s each on 16 vCPUs (Intel Xeon)."]}